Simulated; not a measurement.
{"formula": "SrSnOTe", "space_group": "Pnma", "property": "Mössbauer parameters", "of": {"nucleus": "119Sn"}, "method": {"name": "r²SCAN+rVV10", "program": "dft", "known_error": "In our tests its isomer shifts missed 27 measured ones by 0.12 mm/s on average, and its splittings were typically a quarter off, and too large for tin(II)."}, "notes": ["The parameters are for atoms at rest. Velocities are for the γ ray of 23.87 keV. The splitting has the sign of eQVzz, for the excited level's tabulated quadrupole moment Q of −132 mb (Stone, IAEA, INDC(NDS)-0833, 2021).", "The isomer shift is against CaSnO₃ or SnO₂, from the density at the nucleus by a straight line that is fitted to the measured shifts of 27 sites. How well it ranks similar crystals hasn't been tested.", "Spin–orbit coupling is left out, which can move the gradients at and beside Sn and Te. In our tests it moved some heavy elements' by next to nothing, and Bi's in Bi₂Se₃ by over half.", "The remaining notes are on the crystal's structure and ground state.", "The gap in r²SCAN+rVV10 is typically 20 to 30% too narrow, by our tests."], "caution": "The crystal's structure or ground state is in some doubt; see the notes after the results.", "structure": {"cell": {"a": 8.511, "b": 4.299, "c": 11.291}, "sites": [["Sr", "4c", 0.1631, 0.25, 0.0574], ["Sn", "4c", 0.0646, 0.25, 0.7301], ["O", "4c", 0.4727, 0.25, 0.6046], ["Te", "4c", 0.1603, 0.25, 0.3573]], "relaxed_in": "r²SCAN+rVV10", "starting_structure": "a calculated one from the Open Quantum Materials Database"}, "values": {"sites": {"Sn": {"isomer_shift_mm_per_s": 2.93, "quadrupole_splitting_mm_per_s": 2.2, "Vzz_1e21_V_per_m2": -26.5, "asymmetry": 0.04, "Vzz_axis": "at 13° to its shortest bond (to O)"}}}, "ground_state": {"method": "r²SCAN+rVV10", "program": "dft", "energy_above_hull_meV_per_atom": 57, "magnetic_order": "none"}, "notes_on_the_results": {"notes": ["By Löwdin's projections, Sn's valence shell holds 1.63 s and 1.85 p electrons, of which the p orbital along the axis of Vzz holds 0.66 electrons, and the two across it 0.59 each on average. These counts move charge from anions to cations, so they compare only between sites with like neighbours, and to about 0.03 electron. In our tests an imbalance of under 0.2 electron followed the gradient poorly. In a few test crystals an s electron was worth about +3.6 mm/s of shift, and a p electron −0.4.", "The remaining notes are on the crystal's structure and ground state.", "The crystal's relaxation moved far from the starting structure."]}, "run_times": {"this_property": ["r²SCAN+rVV10 single point with electric field gradients (16 atoms, 108 k-points): 13 s on 16 vCPUs (AMD EPYC).", "r²SCAN+rVV10 single point (16 atoms, 108 k-points): 23 s on 16 vCPUs (AMD EPYC).", "Together these used 9.6 vCPU-minutes."]}}